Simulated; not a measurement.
{"formula": "SrBiO2Cl", "space_group": "Cmcm", "property": "Seebeck coefficient against doping and temperature", "of": {"carriers": "electrons"}, "method": {"name": "Boltzmann equation at a constant relaxation time, on HSE06's bands with spin–orbit coupling, as our own script fitted them to its levels and r²SCAN's", "program": "The DFT code and BoltzTraP2 26.3.1", "known_error": "In our only tests with gaps over 1 eV in r²SCAN, on three oxides and TiCoSb, whose gaps reach 2.2 eV, it fell short of all 14 measured coefficients, typically by a third."}, "notes": ["BoltzTraP2 interpolated the bands from 263 k-points that symmetry leaves distinct, and misses further points near the edges by about 1 meV.", "Each mass is that of one parabolic band with as many electrons and the same conductivity or Seebeck coefficient.", "The values without an axis are for grains of all orientations side by side.", "While one sign of carrier conducts, the coefficient depends on how the relaxation time changes with energy, and not on its length. The second set of values has scattering in proportion to the density of states, which in doped crystals missed measurements by more, nearly always falling short, and sometimes had the wrong sign.", "The highest power factor is sought among the dopings of 10¹⁷ to 10²¹ per cm³ that give the coefficient the carriers' own sign, and leave the Fermi level within 0.5 eV of the gap.", "Doping only moves the Fermi level in the static crystal's bands, which is crude at 10²¹ per cm³. Phonon drag and polarons are left out, and whether the crystal can be so doped or so heated isn't calculated.", "The remaining notes are on the crystal's structure and ground state.", "With spin–orbit coupling a gap in r²SCAN is usually too narrow, so it needn't be nearer the real one than the gap without."], "structure": {"cell": {"a": 5.734, "b": 12.461, "c": 5.612}, "sites": [["Sr", "4c", 0, 0.1096, 0.25], ["Bi", "4c", 0, 0.4182, 0.25], ["O", "8e", 0.267, 0, 0], ["Cl", "4c", 0, 0.7556, 0.25]], "relaxed_in": "r²SCAN", "starting_structure": "a calculated one from the Materials Project"}, "values": {"net_doping_per_cm3": [1e+18, 1e+19, 1e+20, 1e+21], "seebeck_coefficient_microvolt_per_K": {"300 K": [-596, -400, -216, -69], "600 K": [-690, -492, -296, -109], "900 K": [-728, -529, -331, -136]}, "seebeck_coefficient_with_scattering_by_density_of_states_microvolt_per_K": {"300 K": [-510, -315, -140, -65], "600 K": [-636, -439, -250, -104], "900 K": [-698, -500, -306, -130]}, "seebeck_coefficient_by_axis_microvolt_per_K": {"a": {"300 K": [-580, -383, -201, -57], "600 K": [-668, -470, -275, -84], "900 K": [-702, -503, -305, -106]}, "b": {"300 K": [-571, -374, -189, -43], "600 K": [-654, -456, -260, -75], "900 K": [-691, -492, -294, -99]}, "c": {"300 K": [-607, -410, -226, -74], "600 K": [-700, -502, -306, -118], "900 K": [-737, -539, -341, -144]}}, "conductivity_over_relaxation_time_1e18_per_ohm_m_s": {"300 K": [0.026, 0.26, 2.5, 21], "600 K": [0.022, 0.22, 2.2, 19], "900 K": [0.02, 0.2, 2.0, 18]}, "conductivity_over_relaxation_time_by_axis_1e18_per_ohm_m_s": {"a": {"300 K": [0.015, 0.15, 1.3, 9.3], "600 K": [0.011, 0.11, 1.0, 7.9], "900 K": [0.0086, 0.086, 0.84, 6.7]}, "b": {"300 K": [0.012, 0.12, 1.1, 6.2], "600 K": [0.0081, 0.08, 0.76, 5.2], "900 K": [0.0061, 0.061, 0.59, 4.4]}, "c": {"300 K": [0.052, 0.52, 5.1, 47], "600 K": [0.049, 0.48, 4.8, 45], "900 K": [0.046, 0.46, 4.5, 43]}}, "fermi_level_above_the_conduction_band_bottom_eV": {"300 K": [-0.11, -0.05, 0.02, 0.14], "600 K": [-0.29, -0.17, -0.04, 0.13], "900 K": [-0.48, -0.3, -0.12, 0.11]}, "conductivity_mass_in_electron_masses": {"300 K": [1.1, 1.1, 1.1, 1.3], "600 K": [1.3, 1.3, 1.3, 1.4], "900 K": [1.4, 1.4, 1.4, 1.6]}, "seebeck_mass_in_electron_masses": {"300 K": [2.2, 2.2, 2.4, 2.4], "600 K": [2.3, 2.3, 2.3, 2.0], "900 K": [2.0, 2.0, 2.0, 1.8]}, "highest_power_factor_over_relaxation_time_1e10_W_per_m_K2_s": {"300 K": 15, "600 K": 28, "900 K": 36}, "doping_at_that_power_factor_per_cm3": {"300 K": 4e+20, "600 K": 5e+20, "900 K": 6e+20}, "seebeck_coefficient_at_that_power_factor_microvolt_per_K": {"300 K": -133, "600 K": -171, "900 K": -181}, "gap_of_these_bands_eV": 4.22}, "ground_state": {"method": "r²SCAN", "program": "dft", "energy_above_hull_meV_per_atom": 0, "magnetic_order": "none"}, "notes_on_the_results": {"notes": ["The bands are r²SCAN's, corrected by a fit to HSE06's own levels at 40 k-points. Near the edges the fit misses a point that is left out of it by about 2 meV, on average.", "The bands have a gap of 4.22 eV, against a gap of 3.58 eV in r²SCAN with spin–orbit coupling.", "Within 0.3 eV of their bottom, the conduction bands have minima at a point near k = (0.33, 0, 0) (2 valleys). Here k is in the reciprocal axes of the conventional cell. Valleys with a barrier of under 15 meV between them count as one.", "The remaining notes are on the crystal's structure and ground state.", "Without spin–orbit coupling, a wide gap in r²SCAN of an oxide of Bi is typically within about 10% of the measured edge of absorption."]}, "run_times": {"this_property": ["r²SCAN+SOC single point with band energies, 5 runs (10 atoms, 48 k-points): from 8 s (bands at 8 k-points) to 23 s (bands at 81 k-points) on 16 vCPUs (AMD EPYC), summing to 87 s.", "Gaussian-process model of a hybrid's correction to the bands, 3 runs: 1 to 2 s each on 4 vCPUs, summing to 4 s.", "HSE06+SOC single point with band energies, 2 runs (10 atoms, 3×3×3 k-mesh, light settings): 58 s (bands at 14 k-points) and 64 s (bands at 18 k-points) on 16 vCPUs (AMD EPYC).", "BoltzTraP2, band interpolation and Boltzmann transport (10 atoms, 7 bands, 263 irreducible k-points): 6 s on 4 vCPUs (AMD EPYC).", "BoltzTraP2, band interpolation and search for valleys (10 atoms, 7 bands, 263 irreducible k-points): 3 s on 4 vCPUs (AMD EPYC).", "Together these used 57 vCPU-minutes."]}}